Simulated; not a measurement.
{"title": "On bare MgO(100), one Mg atom takes 2 Cl and then 1 en", "sort": "ligand addition", "process": "A model of a step in thermal atomic layer etching. Materials and reagents are varied systematically, so this pair needn't be a known or workable etch.", "surface": "bare MgO(100). The reacting atom is one of the top Mg atoms, chosen for its low coordination. It starts with 5 O as neighbours.", "notation": "Each energy is that of its equation's right side less the left, so it's negative where energy is released. What isn't in square brackets is a gas. en is ethylenediamine.", "series": [{"series": "On oxides, a metal atom takes 2 Cl and then 1 en", "what_changes": "the surface", "here": "bare MgO(100)"}, {"series": "On the (100) face of a rock-salt oxide, a metal atom takes 2 Cl and then 1 en", "what_changes": "the compound", "here": "MgO"}, {"series": "On bare MgO(100), one Mg atom takes 2 Cl and then 1 of a neutral base", "what_changes": "the ligand", "here": "en"}], "method": {"slab": "The slab was cut from the bulk crystal, with 3 planes, of which the lowest is held. Its back is bare and relaxed. For this record DFT relaxed all but the 32 held atoms of the slab's 96 (Mg₄₈O₄₈), in a periodic cell of 11.87 by 11.87 Å at 90° (1.41 nm²) that is 25 Å high.", "dft": "Plane-wave PAW DFT in our DFT code, with a cutoff of 570 eV (around which the plane waves fade out), the Γ point alone, Gaussian smearing of 0.02 eV and a dipole correction. Each gas is one molecule in a box, at the same cutoff. Structures were converged on r²SCAN+rVV10's own forces, to 0.03 eV/Å unless a doubt says otherwise, by our optimiser, in which a learned potential only chooses the next point. Each energy is then a single point with a search for lower electronic states, magnetic ones included. The values in HSE06-D3(BJ), rev-vdW-DF2, RPBE and ωB97M-V are such single points on r²SCAN+rVV10's structures, and not those methods' own minima or saddles. RPBE has no dispersion term, so can put a state that dispersion binds, as it does a large adsorbed molecule, far too high.", "search": "Each changed surface was searched with the potential PET-MAD-S 1.6, learned from r²SCAN without spin, with D3(BJ) added, in 528 to 816 relaxations from random starts, short hot dynamics, ligands placed anew, hops of anions and hops of protons. Only forms in which every ligand is whole and bonded to the reacting atom, and no other metal atom has moved by over 1.6 Å, were counted. Those counts include a deeper search, from new starts and with more moves of anions, for the surface with 2 Cl on its Mg atom and 2 H on its O atoms, the surface with 2 Cl and 1 en on its Mg atom and 2 H on its O atoms and the surface without its Mg atom and with 2 H in its place. Some of its starts had the Cl and OH where other ligands' searches had put them. The vacancy was also searched without the limit on moves, which gained 0.1 eV at most. Molecules' shapes and spins were searched with the learned potential OrbMol-v2. DFT relaxed the lowest one or few of each, and its own lowest is given. A lower form may exist.", "crystal": "The bulk crystal is MgO in the space group Fm-3m, relaxed in r²SCAN+rVV10, with a 8×8×8 mesh of k-points."}, "known_errors": ["This sort of step hasn't been checked against measurements on surfaces.", "A search with twice the effort and another seed led DFT to a form of one of the changed surfaces over 0.1 eV lower in 11 of 46 repeated cases (by up to 1.33 eV). Those repeats were made without any deeper search. On halides, slabs with 1.5 to 2.1 times the atoms changed 12 cases' energies by 0.076 eV on average (2.1% of their mean size), and by at most 0.22. VASP, on the same structures and where it found the same total moments, changed 26 cases' energies by 0.035 eV on average (1.3% of their mean size), and by at most 0.18. A finer k-mesh changed 24 cases' energies by 0.007 eV on average (0.2% of their mean size), and by at most 0.08.", "With two or more ligands on the atom, one search alone can miss a far lower form. ", "Molecules and crystals passed our check of the changes between like cases, against measured or tabulated enthalpies, which include the vibrations that these energies lack. r²SCAN+rVV10's mean errors, with their shares of the enthalpies' mean size, were 0.17 eV (5%) for 19 sublimations of halides, 0.10 eV (9%) for 13 gaseous dimers and adducts, 0.31 eV (33%) for 9 gas reactions that each exchange two to four F for Cl (half of it from InF₃ alone) and 0.33 eV (35%) for 4 reactions that form gaseous acetylacetonates. In the first two groups its values mostly lie above the enthalpies. On r²SCAN+rVV10's structures the four shares were 4, 8, 50 and 52% in HSE06-D3(BJ); 11, 10, 39 and 46% in rev-vdW-DF2; 43, 42, 41 and 53% in RPBE; 4, 5, 35 and 24% in ωB97M-V.", "Energies are electronic ones, extrapolated to no smearing, with no zero-point, thermal or entropy terms and no spin–orbit coupling. They hold for this slab and coverage, and the slab's size wasn't varied for this case.", "These are differences between minima. No barrier was calculated, nor any decomposition of the ligands, and each gas is the one written molecule, though some would condense or form larger ones."], "values": [{"quantity": "energy to take up the last ligand", "definition": "[the surface with 2 Cl on its Mg atom and 2 H on its O atoms] + en → [the surface with 2 Cl and 1 en on its Mg atom and 2 H on its O atoms]", "eV": {"r²SCAN+rVV10": -1.59, "HSE06-D3(BJ)": -1.67, "rev-vdW-DF2": -1.4, "RPBE": -0.44, "ωB97M-V": -1.62}, "agreement": "The 4 methods with dispersion agree on the sign, and span 0.27 eV, or 17% of r²SCAN+rVV10's value. RPBE, without dispersion, has the same sign as r²SCAN+rVV10."}, {"quantity": "energy for the atom to leave with its ligands", "definition": "[the surface with 2 Cl and 1 en on its Mg atom and 2 H on its O atoms] → [the surface without its Mg atom and with 2 H in its place] + MgCl₂(en)", "eV": {"r²SCAN+rVV10": 2.71, "HSE06-D3(BJ)": 3.23, "rev-vdW-DF2": 2.31, "RPBE": 0.82, "ωB97M-V": 2.69}, "agreement": "The 4 methods with dispersion agree on the sign, and span 0.92 eV, or 34% of r²SCAN+rVV10's value. RPBE, without dispersion, has the same sign as r²SCAN+rVV10."}, {"quantity": "energy of the whole removal from this site", "definition": "[the starting surface] + 2 HCl + en → [the surface without its Mg atom and with 2 H in its place] + MgCl₂(en)", "eV": {"r²SCAN+rVV10": -1.26, "HSE06-D3(BJ)": -0.99, "rev-vdW-DF2": -1.07, "RPBE": -0.97, "ωB97M-V": -1.18}, "agreement": "The 4 methods with dispersion agree on the sign, and span 0.27 eV, or 21% of r²SCAN+rVV10's value. RPBE, without dispersion, has the same sign as r²SCAN+rVV10."}, {"quantity": "energy of the whole removal from the bulk crystal", "definition": "[one Mg atom's share of the bulk crystal] + 2 HCl + en → MgCl₂(en) + H₂O", "eV": {"r²SCAN+rVV10": -0.81, "HSE06-D3(BJ)": -0.63, "rev-vdW-DF2": -0.81, "RPBE": -1.18, "ωB97M-V": -0.8}, "agreement": "The 4 methods with dispersion agree on the sign, and span 0.18 eV, or 22% of r²SCAN+rVV10's value. RPBE, without dispersion, has the same sign as r²SCAN+rVV10."}], "notes": ["In the search for the surface with 2 Cl on its Mg atom and 2 H on its O atoms, the learned potential met a form 0.20 eV below its own lowest, in which a ligand was no longer bonded to the reacting atom, and which DFT didn't calculate. That form was passed over, so the state may be metastable.", "In the search for the surface with 2 Cl and 1 en on its Mg atom and 2 H on its O atoms, the learned potential met a form 0.58 eV below its own lowest, in which a ligand was no longer bonded to the reacting atom, and which DFT didn't calculate. That form was passed over, so the state may be metastable."], "states": {"about": "All of these are r²SCAN+rVV10's, unless a key names another method. An atom's number is its place in the cell, and a bonded neighbour is any atom within about 1.3 times the sum of the covalent radii. A slab's gap and edges are those of the whole thin slab at its k-points, surface states and underside included, so they aren't the material's own. Where a molecule has no bound empty level, its LUMO is a state of its box. The dipole is the whole cell's, and is positive where its positive end is on top. Numbers differ from state to state. Positions are those of the reacting atom, its ligands and their bonded neighbours, or of the atoms around a vacancy, with the vacuum along +z.", "each": [{"state": "the starting surface", "formula": "Mg₄₈O₄₈", "bonded_neighbours_Å": {"Mg74": "O58 2.08, O90 2.10, O89 2.10, O85 2.10, O86 2.10"}, "bonds_that_tie_it_to_the_surface_Å": {"Mg74": [2.08, 2.1, 2.1, 2.1, 2.1]}, "bader_charges_e": {"Mg74": 1.74}, "gap_eV": {"r²SCAN+rVV10": 4.09, "HSE06-D3(BJ)": 4.89}, "band_edges_from_the_vacuum_eV": {"r²SCAN+rVV10": {"highest_filled": -5.45, "lowest_empty": -1.36}, "HSE06-D3(BJ)": {"highest_filled": -6.1, "lowest_empty": -1.22}}, "dipole_e_Å": 0.0, "positions_Å": "O58 5.91 2.96 8.12; Mg74 5.91 2.96 10.20; O85 4.43 1.48 10.24; O86 4.43 4.44 10.24; O89 7.40 1.48 10.24; O90 7.40 4.44 10.24"}, {"state": "the surface with 2 Cl on its Mg atom and 2 H on its O atoms", "formula": "Mg₄₈H₂O₄₈Cl₂", "bonded_neighbours_Å": {"Mg74": "O89 1.98, O85 1.99, Cl99 2.37, Cl100 2.37", "H97": "O90 0.98", "H98": "O86 0.98"}, "bonds_that_tie_it_to_the_surface_Å": {"Mg74": [1.98, 1.99]}, "ligands'_bonds_to_metal_atoms_Å": ["Cl: Cl99–Mg74 2.37", "Cl: Cl100–Mg73 2.51, Cl100–Mg74 2.37"], "rise_from_its_starting_place_Å": 1.2, "bader_charges_e": {"Mg74": 1.72, "Cl99": -0.81, "Cl100": -0.89, "sum over the ligands": -1.69}, "gap_eV": {"r²SCAN+rVV10": 4.16, "HSE06-D3(BJ)": 4.97}, "dipole_e_Å": -0.8}, {"state": "the surface with 2 Cl and 1 en on its Mg atom and 2 H on its O atoms", "formula": "Mg₄₈C₂H₁₀N₂O₄₈Cl₂", "other_starts_relaxed_by_dft_lie_higher_by_eV": [0.07, 0.32, 0.35], "bonded_neighbours_Å": {"Mg74": "O85 1.99, O86 2.02, N101 2.38, Cl97 2.53, Cl99 2.53", "H98": "O90 0.98", "H100": "O89 0.98"}, "bonds_that_tie_it_to_the_surface_Å": {"Mg74": [1.99, 2.02]}, "ligands'_bonds_to_metal_atoms_Å": ["Cl: Cl97–Mg74 2.53, Cl97–Mg75 2.77", "Cl: Cl99–Mg73 2.81, Cl99–Mg74 2.53", "en: N101–Mg70 2.55, N101–Mg74 2.38, N104–Mg69 2.23"], "rise_from_its_starting_place_Å": 1.15, "bader_charges_e": {"Mg74": 1.74, "Cl97": -0.84, "Cl99": -0.84, "N101": -1.18, "N104": -1.13, "sum over the ligands": -1.72}, "gap_eV": {"r²SCAN+rVV10": 4.09, "HSE06-D3(BJ)": 4.91}, "band_edges_from_the_vacuum_eV": {"r²SCAN+rVV10": {"highest_filled": -5.62, "lowest_empty": -1.53}, "HSE06-D3(BJ)": {"highest_filled": -6.33, "lowest_empty": -1.41}}, "dipole_e_Å": -0.14, "positions_Å": "Mg69 2.92 0.01 10.36; Mg70 2.84 2.94 10.13; Mg73 5.83 -0.05 10.28; Mg74 5.13 2.95 11.35; Mg75 5.83 5.97 10.30; O85 4.38 1.49 10.23; O86 4.35 4.45 10.25; O89 7.60 1.44 10.31; O90 7.60 4.48 10.33; Cl97 6.04 4.80 12.81; H98 7.27 4.42 11.25; Cl99 6.10 1.13 12.82; H100 7.28 1.49 11.24; N101 3.15 3.17 12.65; C102 2.86 2.25 13.78; C103 2.10 0.99 13.39; N104 2.91 0.05 12.59; H105 2.27 3.58 12.32; H106 3.67 3.96 13.02; H107 3.81 1.98 14.23; H108 2.26 2.77 14.54; H109 1.21 1.26 12.81; H110 1.76 0.53 14.32; H111 3.89 0.10 12.88; H112 2.60 -0.90 12.78"}, {"state": "en", "formula": "C₂H₈N₂", "other_starts_relaxed_by_dft_lie_higher_by_eV": [0.15], "bader_charges_e": {"N4": -1.04}}, {"state": "the surface without its Mg atom and with 2 H in its place", "formula": "Mg₄₇H₂O₄₈", "other_starts_relaxed_by_dft_lie_higher_by_eV": [0.28], "bonded_neighbours_Å": {"H96": "O84 0.97", "H97": "O89 0.97", "O89": "H97 0.97, Mg78 2.12, Mg42 2.19, Mg74 2.20, Mg77 2.20", "O84": "H96 0.97, Mg69 2.12, Mg37 2.19, Mg70 2.20, Mg73 2.20", "O58": "Mg10 2.01, Mg42 2.04, Mg37 2.04, Mg38 2.06, Mg41 2.06", "O88": "Mg76 2.01, Mg73 2.05, Mg77 2.05, Mg41 2.10", "O85": "Mg71 2.01, Mg70 2.05, Mg74 2.05, Mg38 2.10"}, "gap_eV": {"r²SCAN+rVV10": 3.96, "HSE06-D3(BJ)": 4.78}, "dipole_e_Å": 0.04, "positions_Å": "O58 5.91 2.96 8.05; O84 4.41 1.46 10.28; O85 4.33 4.55 10.27; O88 7.50 1.37 10.27; O89 7.42 4.46 10.28; H96 5.07 2.12 10.54; H97 6.75 3.80 10.54"}, {"state": "MgCl₂(en)", "formula": "MgC₂H₈N₂Cl₂", "bonded_neighbours_Å": {"Mg1": "N7 2.17, N4 2.17, Cl3 2.25, Cl2 2.25"}, "bader_charges_e": {"Mg1": 1.71, "Cl2": -0.88, "Cl3": -0.88, "N4": -1.15, "N7": -1.15}, "homo_lumo_gap_eV": {"r²SCAN+rVV10": 5.76, "HSE06-D3(BJ)": 6.07}, "positions_Å": "Mg1 9.51 9.19 8.33; Cl2 11.09 8.06 9.47; Cl3 9.15 11.05 7.12; N4 8.49 7.64 7.21; C5 7.09 7.64 7.69; C6 7.08 7.79 9.21; N7 7.75 9.05 9.58; H8 8.94 6.75 7.40; H9 8.52 7.79 6.21; H10 6.59 8.49 7.24; H11 6.55 6.74 7.41; H12 7.64 6.97 9.66; H13 6.05 7.73 9.58; H14 7.15 9.84 9.40; H15 7.96 9.05 10.57"}, {"state": "HCl", "formula": "HCl", "bonded_neighbours_Å": {"H1": "Cl2 1.28"}, "bader_charges_e": {"H1": 0.29, "Cl2": -0.29}}, {"state": "H₂O", "formula": "H₂O", "bonded_neighbours_Å": {"H1": "O2 0.96"}, "bader_charges_e": {"H1": 0.57, "O2": -1.14}}]}, "run_times": ["r²SCAN+rVV10 relaxation in our DFT code, with the learned potential PET-MAD choosing the steps, 10 runs (96 to 112 atoms): 30 to 123 s each on 16 vCPUs (AMD EPYC, Intel Xeon).", "r²SCAN+rVV10 single point in our DFT code, with a search for lower electronic states, 10 runs (96 to 112 atoms): 42 to 182 s each on 16 vCPUs (AMD EPYC, AMD EPYC 9755, Intel Xeon, Intel Xeon Platinum 8259CL).", "search for low forms with the learned potential PET-MAD and D3(BJ), 19 runs (97 to 124 atoms): 858 to 2,909 s each on 16 vCPUs (AMD EPYC, Intel Xeon).", "search for low forms with the learned potential PET-MAD and D3(BJ) (96 atoms): 1,757 s on 32 vCPUs (AMD EPYC).", "rev-vdW-DF2 single point in our DFT code, with a search for lower electronic states, 5 runs (96 to 112 atoms): 24 to 119 s each on 16 vCPUs (AMD EPYC, Intel Xeon).", "RPBE single point in our DFT code, with a search for lower electronic states, 5 runs (96 to 112 atoms): 19 to 72 s each on 16 vCPUs (AMD EPYC, Intel Xeon).", "HSE06-D3(BJ) single point in our DFT code, with a search for lower electronic states, 2 runs (96 to 112 atoms): 13 to 16 s each on one H100.", "ωB97M-V single point in our DFT code, with a search for lower electronic states, 3 runs (96 to 97 atoms): 21 to 29 s each on one H200.", "HSE06-D3(BJ) single point in our DFT code, with a search for lower electronic states (100 atoms): 380 s on 16 vCPUs (Intel Xeon).", "ωB97M-V single point in our DFT code, with a search for lower electronic states (100 atoms): 949 s on 16 vCPUs (AMD EPYC).", "ωB97M-V single point in our DFT code, with a search for lower electronic states (112 atoms): 29 s on one H100.", "search for a molecule's low forms with the learned potential OrbMol-v2, 4 runs (2 to 15 atoms): 8 to 31 s each on 8 vCPUs (AMD EPYC, Intel Xeon).", "r²SCAN+rVV10 relaxation of a molecule in our DFT code, with the learned potential OrbMol-v2 choosing the steps, 5 runs (2 to 15 atoms): 13 to 69 s each on 16 vCPUs (AMD EPYC).", "r²SCAN+rVV10 single point of a molecule in our DFT code, with a search for lower electronic states, 5 runs (2 to 15 atoms): 32 to 145 s each on 8 vCPUs (AMD EPYC, Intel Xeon).", "rev-vdW-DF2 single point of a molecule in our DFT code, with a search for lower electronic states, 4 runs (2 to 15 atoms): 18 to 91 s each on 8 vCPUs (AMD EPYC, Intel Xeon).", "RPBE single point of a molecule in our DFT code, with a search for lower electronic states, 4 runs (2 to 15 atoms): 9 to 58 s each on 8 vCPUs (AMD EPYC, Intel Xeon).", "HSE06-D3(BJ) single point of a molecule in our DFT code, with a search for lower electronic states, 3 runs (2 to 12 atoms): 17 to 32 s each on 8 vCPUs (AMD EPYC).", "ωB97M-V single point of a molecule in our DFT code, with a search for lower electronic states, 3 runs (2 to 12 atoms): 60 to 86 s each on 8 vCPUs (AMD EPYC).", "HSE06-D3(BJ) single point in our DFT code, with a search for lower electronic states, 2 runs (97 atoms): 15 to 19 s each on one H200.", "HSE06-D3(BJ) single point of a molecule in our DFT code, with a search for lower electronic states (15 atoms): 31 s on 16 vCPUs (AMD EPYC).", "ωB97M-V single point of a molecule in our DFT code, with a search for lower electronic states (15 atoms): 441 s on 16 vCPUs (Intel Xeon).", "r²SCAN+rVV10 single point of the bulk crystal in our DFT code, with a search for lower electronic states (2 atoms): 5 s on 16 vCPUs (AMD EPYC).", "rev-vdW-DF2 single point of the bulk crystal in our DFT code, with a search for lower electronic states (2 atoms): 4 s on 16 vCPUs (AMD EPYC).", "RPBE single point of the bulk crystal in our DFT code, with a search for lower electronic states (2 atoms): 4 s on 16 vCPUs (AMD EPYC).", "HSE06-D3(BJ) single point of the bulk crystal in our DFT code, with a search for lower electronic states (2 atoms): 14 s on one H200.", "ωB97M-V single point of the bulk crystal in our DFT code, with a search for lower electronic states (2 atoms): 16 s on one H100."]}